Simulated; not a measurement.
{"formula": "Ag6SnBi", "space_group": "Pmm2", "property": "Mössbauer parameters", "of": {"nucleus": "119Sn"}, "method": {"name": "r²SCAN", "program": "dft", "known_error": "In our tests its isomer shifts missed 27 measured ones by 0.12 mm/s on average, and its splittings were typically a quarter off, and too large for tin(II)."}, "notes": ["The parameters are for atoms at rest. Velocities are for the γ ray of 23.87 keV. The splitting has the sign of eQVzz, for the excited level's tabulated quadrupole moment Q of −132 mb (Stone, IAEA, INDC(NDS)-0833, 2021).", "The isomer shift is against CaSnO₃ or SnO₂, from the density at the nucleus by a straight line that is fitted to the measured shifts of 27 sites. How well it ranks similar crystals hasn't been tested.", "Spin–orbit coupling is left out, which can move the gradients at and beside Sn and Bi. In our tests it moved some heavy elements' by next to nothing, and Bi's in Bi₂Se₃ by over half.", "The remaining notes are on the crystal's structure and ground state.", "r²SCAN puts grey tin, the reference for Sn, about 0.1 eV per atom too far below white tin, the metal (against the real difference in Mehl et al., arXiv:2010.07168). So a metal's formation energy can be about 0.1 eV too high for each Sn atom, as our fit to measured intermetallics also finds, with a wide scatter. That changes its energy above the hull only where elemental Sn is a competing phase."], "structure": {"cell": {"a": 4.802, "b": 6.143, "c": 5.344}, "sites": [["Ag", "1a", 0, 0, 0], ["Ag", "1d", 0.5, 0.5, 0.3754], ["Ag", "2g", 0, 0.2619, 0.5498], ["Ag", "2h", 0.5, 0.2603, 0.8637], ["Sn", "1b", 0, 0.5, 0.048], ["Bi", "1c", 0.5, 0, 0.37]], "relaxed_in": "r²SCAN", "starting_structure": "a calculated one, made by putting other elements into a structure from the Materials Project or the Crystallography Open Database and relaxing it with the learned potential PET-OMat"}, "values": {"sites": {"Sn": {"isomer_shift_mm_per_s": 2.13, "quadrupole_splitting_mm_per_s": -0.09, "Vzz_1e21_V_per_m2": 1.05, "asymmetry": 0.16, "Vzz_axis": "along b (towards a neighbouring Ag)"}}}, "ground_state": {"method": "r²SCAN", "program": "dft", "energy_above_hull_meV_per_atom": 50, "magnetic_order": "none"}, "notes_on_the_results": {"notes": ["At Sn, a coarser mesh of k-points changes the quadrupole splitting by 0.01 mm/s.", "By Löwdin's projections, Sn's valence shell holds 1.68 s and 3.30 p electrons, of which the p orbital along the axis of Vzz holds 1.08 electrons, and the two across it 1.11 each on average. These counts move charge from anions to cations, so they compare only between sites with like neighbours, and to about 0.03 electron. In our tests an imbalance of under 0.2 electron followed the gradient poorly. In a few test crystals an s electron was worth about +3.6 mm/s of shift, and a p electron −0.4."]}, "run_times": {"this_property": ["r²SCAN single point with electric field gradients, 2 runs (8 atoms): 25 s (1,260 k-points) and 43 s (2,574 k-points) on 16 vCPUs (AMD EPYC).", "r²SCAN single point (8 atoms, 560 k-points): 48 s on 4 vCPUs (AMD EPYC).", "Together these used 21 vCPU-minutes."]}}